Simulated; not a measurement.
{"formula": "TaRuAs", "space_group": "F-43m", "property": "point defect", "of": {"defect": "interstitial H"}, "method": {"name": "r²SCAN supercell at one k-point, searched from several starting structures in PBEsol, corrected for its size, and set against HSE06's band edges", "program": "VASP 6.6.1, with our DFT code for the band edges and the permittivity, and pydefect 0.10.1 for the correction", "known_error": "Hydrogen's levels were 0.07 eV from measured ones on average in eight semiconductors; formation energies were 0.5 eV off for Schottky and Frenkel pairs, nearly all in halides, and a like calculation of neutral oxygen vacancies was 0.8 eV off."}, "notes": ["Charges from +1 to −1 were calculated, in a supercell of 48 atoms whose images lie 10.3 Å apart. There, at one mean-value k-point, away from Γ, VASP relaxed twelve defect structures with PBEsol, and then, with r²SCAN, the best at each charge that the defect held. A relaxation stops, often at its first step in the second functional, once it is predicted to gain under 4 meV more in the first or 8 meV in the second, and that gain is counted. One that runs out of steps may have up to 50 meV left. The size correction (after Kumagai and Oba) uses a static permittivity of 29.", "H₂ is taken as no richer than at 1000 K and 1 bar, and all else is at 0 K."], "caution": "Some of these results are doubtful; see the notes after them.", "structure": {"cell": {"a": 5.934}, "sites": [["Ta", "4a", 0, 0, 0], ["Ru", "4c", 0.25, 0.25, 0.25], ["As", "4b", 0.5, 0.5, 0.5]], "relaxed_in": "r²SCAN", "starting_structure": "a calculated one from the Alexandria database"}, "values": {"host_band_gap_eV": 1.33, "stable_charges": [1, -1], "transition_levels": [{"charges": "+1/-1", "above_valence_band_eV": 1.22, "below_conduction_band_eV": 0.11}], "formation_energy_with_fermi_level_at_valence_band_top_eV": {"+1": 0.94, "-1": 3.38}, "formation_energy_with_fermi_level_in_mid_gap_eV": 1.61, "growth_for_these_energies": {"favours_the_defect": "most", "chemical_potentials_from_elements_at_0_K_eV": {"H": -0.71}, "in_equilibrium_with": ["H₂ gas at 1000 K and 1 bar"]}}, "ground_state": {"method": "r²SCAN", "program": "our DFT code", "energy_above_hull_meV_per_atom": 0, "magnetic_order": "none"}, "notes_on_the_results": {"notes": ["Aligned by the mean electrostatic potential, HSE06's valence-band top lies 0.28 eV below r²SCAN's, and its conduction-band bottom 0.18 eV above r²SCAN's, whose gap is 0.87 eV with the supercell's settings. These values leave out spin–orbit coupling, which narrows the ground state's gap by 0.02 eV. Unless it is said below, a deep level stays put while those edges move, so its depth changes by that edge's shift.", "The level (+1/−1) takes more than one electron at once (negative U), and there the charge 0 lies 0.11 eV higher by a hydrogen-like estimate.", "At a charge of +1, it has 1 Ru at 1.64 Å. At a charge of −1, it has 4 Ta at 2.40 to 2.53 Å and 4 As at 2.59 to 2.68 Å.", "The level (+1/−1) lies so near the conduction-band bottom that the charge −1 may not be stable. Only its likeliest places were calculated, so a lower one may have been missed. Only the nearest neighbours are listed, so longer bonds may be left out.", "The remaining notes are on the crystal's structure and ground state.", "At its size, the gap in r²SCAN is typically 20 to 40% too narrow, by our tests, and can be under half the real one."]}, "run_times": {"this_property": ["Our DFT code, r²SCAN single point (3 atoms, 6×6×6 k-mesh): 5 s on 4 vCPUs (Intel Xeon).", "Our DFT code, HSE06 single point with band energies (3 atoms, 7×7×7 k-mesh, bands at 4 k-points): 38 s on 16 vCPUs (AMD EPYC).", "Our DFT code, r²SCAN single point with band energies (3 atoms, 7×7×7 k-mesh, bands at 4 k-points): 4 s on 4 vCPUs (AMD EPYC).", "Our DFT code, r²SCAN DFPT Γ-point phonons, permittivity and Born charges with their ground state (3 atoms, 432 k-points, further k-points of its own for the field's response): 23 s on 4 vCPUs (AMD EPYC).", "pydefect, finite-size charge corrections, 12 runs: 2 to 3 s each on 4 vCPUs (AMD EPYC), summing to 33 s.", "Its runs, timed or not, include those on the perfect crystal, and any on an element, but not those behind its hull of competing phases."]}}